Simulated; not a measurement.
{"formula": "SiSe", "space_group": "C2", "property": "lattice thermal conductivity", "of": {"temperature_K": 300}, "method": {"name": "harmonic phonons by finite displacements in r²SCAN+rVV10", "program": "Our DFT code for the forces and phonopy 4.13 for the interpolation, with our own scripts for the force constants and sums", "known_error": "In our tests of r²SCAN, 11 of 136 crystals with a measured structure had an imaginary mode, and in 7 crystals whose lowest mode was at 20i to 73i cm⁻¹, VASP's lay within 9 cm⁻¹ of it."}, "notes": ["The electrons are smeared by 0.15 eV, which weakens any anomaly that comes from the Fermi surface.", "In a metal an imaginary mode can depend on the functional: in our test on a compound without moments, one of about 70i cm⁻¹ in r²SCAN was a real 75 in PBEsol.", "The k-points can move a metal's low modes far: in our tests a denser mesh raised one by half in one metal, and made a large imaginary one real in another.", "Wavevectors q are in the reciprocal axes of the conventional cell.", "The remaining notes are on the crystal's structure and ground state.", "The crystal's structure is within 0.1 Å of space group C2/m."], "caution": "The crystal's structure or ground state is in some doubt; see the notes after the results.", "structure": {"cell": {"a": 8.399, "b": 3.98, "c": 6.714, "beta": 110.86}, "sites": [["Si", "4c", 0.1737, 0, 0.4998], ["Se", "4c", 0.0811, 0.9877, 0.7845]], "relaxed_in": "r²SCAN+rVV10", "starting_structure": "a calculated one from the Alexandria database"}, "values": {"conductivity_W_per_m_K": null}, "ground_state": {"method": "r²SCAN+rVV10", "program": "our DFT code", "energy_above_hull_meV_per_atom": 99, "magnetic_order": "none"}, "notes_on_the_results": {"notes": ["No conductivity was calculated, since the Boltzmann equation needs every phonon to be real.", "There are imaginary modes at 1 of the 6 wavevectors that were calculated. The lowest calculated mode is 22i cm⁻¹ at the zone-boundary point q = (1, 0, 0). It has 93% of its kinetic energy on Si, and moves the atoms mostly along b. Si moves furthest. So the crystal, as calculated, would probably distort at 0 K, unless zero-point motion prevents it. Heat can make such a structure stable, which harmonic phonons can't show.", "The remaining notes are on the crystal's structure and ground state.", "The crystal's relaxation began in space group P1 with 4 atoms in the primitive cell, and ended within 0.03 Å of the higher symmetry of space group C2.", "The ground state's bands, in r²SCAN+rVV10, touch or overlap only slightly, and that functional can close a real gap."]}, "run_times": {"this_property": ["Our DFT code, r²SCAN+rVV10 single point, 74 runs: from 15 s (4 atoms, 1,536 k-points) to 3.2 min (8 atoms, 1,820 k-points) on 16 vCPUs, summing to 51 min.", "phonopy, phonon spectrum and thermal properties from given force constants (4 atoms): 1 s on 4 vCPUs (Intel Xeon).", "phonopy, phonon density of states from given force constants (4 atoms): 1 s on 4 vCPUs (Intel Xeon).", "Together these used 14 vCPU-hours."]}}